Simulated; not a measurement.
{"material": "amorphous SiO₂/largely crystalline HfO₂ with an oxide layer of 75% Y and 25% P", "family": "dipole layers between amorphous silica and largely crystalline hafnia", "design": {"dopant": "P", "codopant": "Y", "share": 75}, "added_cations_1e14_per_cm2": {"P": 1.81, "Y": 5.44}, "method": "Learned potentials made this structure. NEP89 quenched the two films, and PET-MAD relaxed them, and then, with every mass set to 25 u, melted the middle of the stack at 5000 K, held it at 3200 K for 4.5 ps, cooled it to 1400 K in 9 ps and then to 100 K, and relaxed it. r²SCAN at 500 eV (PAW, Γ point, dipole correction) then relaxed it for up to 12 steps, towards 0.12 eV/Å. Atoms tagged 0 stayed where the potentials put them, and those tagged 2 moved as one body. The undoped stacks' and crystalline oxides' values were calculated beforehand in the DFT code, with the same PAW files. A threshold shift is the vacuum step of a blank, which is the same stack with a layer of HfO₂, less this stack's. In trials with P alone, no chain of bonds joined the silica to the hafnia in 3 of 16 cells. The shift of such a cell is that of two separate faces with the oxide between them, and not of a bonded gate stack.", "check_against_measurements": "This method missed its check: for six elements, differences between mean shifts were 0.32 V off, where 0.25 was allowed and predicting no change gives 0.44. That supports a large change's direction, and not its size. The other quantities are unchecked. No measured shift was compared for P. Measured with Y alone, in other stacks: −0.14 V for 0.1 nm of its oxide, and −0.22 V for 0.7 nm (Zheng et al., IEEE Transactions on Electron Devices, 2022).", "limits": "There is no silicon channel, gate metal or fixed charge, and the layer was put at the interface by hand. The potentials have no explicit long-range electrostatics. PET-MAD's energies favour large dipoles more than r²SCAN's do, so it probably exaggerates differences between layers. The slab's free faces can set its gap. The melt's height is fixed by an assumed volume for each oxide, which the added thickness mostly repeats.", "note": "This is one small glass. Its step scatters from glass to glass by 0.6 to 1.2 V, depending on the layer, so only the mean of many is a prediction. A state's shares are as the DFT code divides it among the atoms, and another division would give other shares.", "zero_of_the_shifts": "The blank only adds HfO₂ to HfO₂, which should shift nothing, yet its vacuum step lies 0.26 ± 0.05 V from that of the stack with no layer, for an unknown cause. So the zero of these shifts is unsure by about that much, and those from the blank were mostly more negative than the measured ones.", "threshold_shift_of_all_cells_V": {"mean": -0.339, "standard_error": 0.076, "cells": 128, "mean_from_the_stack_with_no_layer": -0.074}, "r2SCAN": {"vacuum_step_hafnia_less_silica_eV": -0.739, "slab_gap_eV": 4.046, "highest_filled_state_shares": {"O": 0.96, "Si": 0.0, "Hf": 0.04, "Y": 0.0, "P": 0.0}, "lowest_empty_state_shares": {"O": 0.48, "Si": 0.0, "Hf": 0.48, "Y": 0.03, "P": 0.0}, "threshold_shift_V": -1.26, "largest_force_left_eV_per_angstrom": 0.077, "dopants": {"P": {"effective_coordination_number": 3.97, "oxygen_bond_angstrom": 1.536, "share_of_its_oxygens_on_Si": 0.12, "share_of_its_oxygens_on_Hf": 0.38}, "Y": {"effective_coordination_number": 5.31, "oxygen_bond_angstrom": 2.266, "share_of_its_oxygens_on_Si": 0.4, "share_of_its_oxygens_on_Hf": 0.52}}, "Si_O_Si_bridges": 42, "oxygens_on_one_Si": 12, "O_O_bonds": 0}, "HSE06_on_that_structure": {"vacuum_step_hafnia_less_silica_eV": -0.845, "slab_gap_eV": 5.093}, "structure_from_the_learned_potentials": {"cell_angstrom": [10.5, 10.5, 29.0], "elements": "O O O O Si O O Si O O O Si O O Si O O Si O O O O O O O O O O Si O Si O Si O O Si O Si O O O O Si O Si O O Si O O Si Si Si O O Si O O O O O Si Si O Si Si O Si Si Si O O O O O O O O O O O Hf Hf O Hf Hf O O O O O O O O O O O O O Hf O Hf O Hf O O O Hf O O O O Hf O O O O O Hf O Hf O Hf Hf Hf Hf Hf Hf Hf Hf O O O Hf Hf O O Hf O O O Hf O Hf O O Y O P Y P O Y O Y O O O O Y O O O O O Y", "tags": "1011110101001111001100110100100110001000100101010101011100000001010010011121111122212121112221212222221212111222111122121121111121221222222211121111111111111111111111", "positions_angstrom": [[1.274, 2.075, 9.604], [8.316, 8.392, 5.231], [6.171, 3.832, 10.799], [5.087, 2.16, 9.141], [2.01, 2.318, 11.024], [8.119, 4.022, 12.531], [6.318, 6.711, 5.053], [4.763, 3.513, 9.968], [1.421, 1.264, 5.306], [7.236, 10.288, 13.03], [6.534, 1.057, 5.732], [5.37, 5.598, 5.744], [3.729, 10.372, 9.876], [4.369, 4.753, 9.058], [7.694, 0.434, 14.498], [1.233, 2.98, 12.258], [9.181, 1.003, 5.373], [1.27, 0.757, 8.604], [7.933, 2.054, 14.521], [7.816, 1.816, 11.315], [0.269, 9.429, 5.507], [5.67, 9.144, 5.539], [10.03, 7.878, 11.574], [3.579, 7.137, 9.407], [2.613, 5.385, 7.348], [5.575, 5.692, 13.537], [7.86, 4.992, 7.909], [8.038, 2.604, 7.089], [3.937, 5.54, 13.427], [3.978, 0.631, 5.507], [2.709, 4.539, 5.963], [9.415, 6.33, 9.601], [3.748, 7.37, 11.087], [3.137, 3.019, 6.26], [5.168, 0.045, 7.805], [8.206, 8.943, 8.132], [1.222, 9.996, 9.609], [0.126, 0.5, 5.89], [1.202, 4.577, 5.371], [2.591, 0.856, 7.677], [3.459, 3.055, 10.888], [9.595, 8.329, 7.553], [6.825, 8.054, 5.814], [5.074, 7.975, 11.708], [2.78, 1.459, 6.176], [6.128, 0.128, 10.486], [8.992, 4.563, 5.569], [8.77, 7.43, 10.574], [10.44, 6.802, 5.579], [5.495, 1.684, 12.706], [10.389, 5.257, 6.052], [2.439, 9.941, 10.703], [3.793, 6.082, 8.188], [0.669, 1.112, 18.273], [8.904, 3.806, 9.918], [6.603, 0.853, 11.861], [3.939, 5.173, 5.076], [8.042, 10.459, 7.566], [7.034, 8.044, 7.443], [0.086, 0.824, 7.502], [4.993, 6.322, 7.145], [9.786, 8.22, 5.938], [7.77, 4.099, 6.559], [8.307, 8.76, 9.724], [9.235, 4.966, 8.778], [5.062, 0.55, 9.321], [6.305, 4.276, 5.901], [5.329, 0.082, 6.182], [7.772, 3.437, 11.049], [7.97, 1.132, 6.454], [10.423, 5.112, 7.686], [2.554, 8.5, 11.362], [7.506, 2.26, 18.907], [9.697, 3.607, 20.134], [5.717, 7.11, 23.893], [4.443, 7.098, 20.283], [4.241, 0.218, 20.248], [8.453, 6.492, 17.533], [3.794, 1.686, 15.691], [7.386, 4.931, 19.463], [8.48, 1.859, 22.131], [1.76, 8.856, 23.52], [4.346, 0.107, 22.42], [9.442, 0.182, 20.272], [9.594, 3.609, 22.42], [5.218, 8.871, 19.681], [5.758, 5.354, 21.937], [4.943, 3.52, 20.203], [6.828, 7.649, 19.333], [6.98, 7.723, 15.536], [8.159, 7.105, 23.946], [2.907, 0.107, 23.944], [3.231, 5.357, 22.132], [6.502, 0.346, 15.664], [0.466, 7.109, 23.892], [5.246, 8.746, 17.643], [5.717, 3.606, 23.895], [0.509, 8.855, 21.934], [2.908, 3.606, 23.947], [1.759, 5.356, 23.519], [8.159, 0.106, 23.944], [7.012, 8.856, 23.521], [0.822, 6.661, 16.221], [1.76, 1.854, 23.52], [9.462, 7.223, 20.206], [0.508, 5.357, 21.933], [3.537, 9.386, 15.067], [0.056, 0.633, 16.23], [5.403, 1.453, 17.81], [3.23, 1.858, 22.131], [8.482, 8.856, 22.13], [8.479, 5.358, 22.13], [8.478, 8.976, 19.63], [9.112, 1.857, 17.098], [3.06, 2.609, 18.613], [5.177, 5.578, 17.799], [8.158, 3.608, 23.947], [5.758, 1.849, 21.938], [5.573, 5.371, 19.825], [0.507, 1.848, 21.936], [2.449, 0.979, 19.21], [3.06, 10.27, 17.867], [7.01, 1.855, 23.522], [2.113, 8.006, 15.124], [6.488, 7.061, 17.297], [9.225, 5.499, 19.234], [9.487, 1.88, 19.204], [4.47, 10.415, 16.468], [4.345, 3.608, 22.424], [5.849, 1.652, 19.812], [2.908, 7.106, 23.945], [5.758, 8.854, 21.937], [6.767, 10.242, 19.829], [9.596, 0.108, 22.418], [7.011, 5.356, 23.522], [3.23, 8.857, 22.13], [0.467, 3.609, 23.889], [4.346, 7.109, 22.421], [5.718, 0.108, 23.893], [0.467, 0.107, 23.892], [8.943, 9.326, 17.816], [7.109, 2.035, 16.789], [0.079, 5.705, 12.849], [9.596, 7.107, 22.418], [0.234, 4.944, 17.958], [7.629, 6.856, 11.48], [6.195, 3.541, 13.755], [0.788, 9.289, 16.078], [0.748, 5.11, 16.52], [6.643, 7.598, 13.166], [10.257, 7.177, 12.954], [0.932, 7.989, 13.558], [2.826, 1.911, 13.818], [2.132, 4.498, 16.39], [4.015, 3.577, 16.932], [6.161, 3.543, 16.006], [10.252, 4.506, 15.533], [9.028, 7.434, 13.846], [0.842, 1.753, 14.825], [10.08, 3.638, 13.57], [9.014, 10.222, 15.088], [3.254, 6.482, 14.544], [2.269, 0.763, 11.721], [3.805, 3.928, 13.796], [3.405, 5.979, 11.922], [9.287, 8.021, 16.06]]}, "structure_after_r2SCAN": {"cell_angstrom": [10.5, 10.5, 29.0], "elements": "O O O O Si O O Si O O O Si O O Si O O Si O O O O O O O O O O Si O Si O Si O O Si O Si O O O O Si O Si O O Si O O Si Si Si O O Si O O O O O Si Si O Si Si O Si Si Si O O O O O O O O O O O Hf Hf O Hf Hf O O O O O O O O O O O O O Hf O Hf O Hf O O O Hf O O O O Hf O O O O O Hf O Hf O Hf Hf Hf Hf Hf Hf Hf Hf O O O Hf Hf O O Hf O O O Hf O Hf O O Y O P Y P O Y O Y O O O O Y O O O O O Y", "tags": "1011110101001111001100110100100110001000100101010101011100000001010010011121111122212121112221212222221212111222111122121121111121221222222211121111111111111111111111", "positions_angstrom": [[1.26, 2.117, 9.536], [8.316, 8.392, 5.231], [6.164, 3.887, 10.774], [5.077, 2.214, 9.09], [1.968, 2.393, 10.955], [8.138, 4.144, 12.436], [6.318, 6.711, 5.053], [4.755, 3.541, 9.958], [1.421, 1.264, 5.306], [7.177, 10.394, 12.942], [6.534, 1.057, 5.732], [5.37, 5.598, 5.744], [3.7, 10.49, 9.889], [4.361, 4.796, 9.08], [7.662, 0.596, 14.371], [1.192, 3.115, 12.141], [9.181, 1.003, 5.373], [1.27, 0.757, 8.604], [7.868, 2.222, 14.356], [7.792, 1.888, 11.279], [0.269, 9.429, 5.507], [5.67, 9.144, 5.539], [10.048, 7.956, 11.458], [3.552, 7.2, 9.336], [2.613, 5.385, 7.348], [5.575, 5.876, 13.431], [7.86, 4.992, 7.909], [8.038, 2.604, 7.089], [3.937, 5.748, 13.362], [3.978, 0.631, 5.507], [2.709, 4.539, 5.963], [9.429, 6.337, 9.573], [3.748, 7.463, 10.993], [3.137, 3.019, 6.26], [5.168, 0.045, 7.805], [8.206, 8.943, 8.132], [1.204, 10.012, 9.611], [0.126, 0.5, 5.89], [1.202, 4.577, 5.371], [2.591, 0.856, 7.677], [3.449, 3.081, 10.867], [9.595, 8.329, 7.553], [6.825, 8.054, 5.814], [5.09, 8.092, 11.544], [2.78, 1.459, 6.176], [6.13, 0.189, 10.424], [8.992, 4.563, 5.569], [8.777, 7.444, 10.524], [10.44, 6.802, 5.579], [5.426, 1.795, 12.591], [10.389, 5.257, 6.052], [2.417, 10.019, 10.708], [3.793, 6.082, 8.188], [0.622, 1.428, 18.074], [8.928, 3.792, 9.878], [6.549, 0.95, 11.79], [3.939, 5.173, 5.076], [8.042, 10.459, 7.566], [7.034, 8.044, 7.443], [0.086, 0.824, 7.502], [4.993, 6.322, 7.145], [9.786, 8.22, 5.938], [7.77, 4.099, 6.559], [8.287, 8.78, 9.715], [9.235, 4.966, 8.778], [5.043, 0.606, 9.292], [6.305, 4.276, 5.901], [5.329, 0.082, 6.182], [7.778, 3.495, 10.999], [7.97, 1.132, 6.454], [10.423, 5.112, 7.686], [2.565, 8.575, 11.335], [7.465, 2.65, 18.649], [9.585, 4.013, 19.881], [5.61, 7.526, 23.576], [4.354, 7.505, 19.968], [4.189, 0.628, 19.963], [8.41, 6.84, 17.289], [3.834, 2.01, 15.48], [7.271, 5.359, 19.177], [8.372, 2.275, 21.814], [1.652, 9.272, 23.203], [4.239, 0.523, 22.103], [9.328, 0.587, 19.98], [9.486, 4.025, 22.103], [5.123, 9.269, 19.362], [5.651, 5.769, 21.62], [4.831, 3.916, 19.886], [6.753, 8.07, 19.018], [6.967, 8.055, 15.292], [8.052, 7.521, 23.629], [2.8, 0.522, 23.627], [3.124, 5.773, 21.815], [6.494, 0.543, 15.542], [0.359, 7.524, 23.575], [5.149, 9.04, 17.327], [5.61, 4.022, 23.578], [0.402, 9.271, 21.618], [2.8, 4.022, 23.63], [1.652, 5.772, 23.202], [8.051, 0.522, 23.627], [6.904, 9.271, 23.204], [0.809, 6.945, 16.016], [1.653, 2.27, 23.203], [9.362, 7.639, 19.92], [0.401, 5.773, 21.616], [3.443, 9.802, 14.785], [0.015, 0.867, 16.108], [5.361, 1.793, 17.549], [3.123, 2.274, 21.814], [8.374, 9.272, 21.814], [8.372, 5.774, 21.813], [8.397, 9.383, 19.33], [9.091, 2.183, 16.865], [3.01, 2.953, 18.298], [5.089, 5.926, 17.485], [8.051, 4.024, 23.63], [5.65, 2.264, 21.621], [5.446, 5.756, 19.523], [0.4, 2.264, 21.619], [2.414, 1.357, 18.964], [3.039, 10.604, 17.646], [6.903, 2.271, 23.205], [2.125, 8.306, 14.967], [6.435, 7.388, 17.032], [9.136, 5.888, 19.012], [9.446, 2.282, 18.95], [4.44, 10.73, 16.234], [4.238, 4.024, 22.107], [5.794, 2.052, 19.526], [2.8, 7.522, 23.628], [5.651, 9.27, 21.62], [6.683, 10.632, 19.506], [9.489, 0.523, 22.101], [6.903, 5.772, 23.205], [3.123, 9.272, 21.813], [0.36, 4.024, 23.572], [4.238, 7.524, 22.104], [5.61, 0.524, 23.576], [0.359, 0.523, 23.575], [8.957, 9.725, 17.535], [7.088, 2.329, 16.56], [0.158, 5.847, 12.772], [9.489, 7.523, 22.101], [0.184, 5.297, 17.785], [7.647, 6.856, 11.427], [6.163, 3.723, 13.571], [0.804, 9.547, 15.916], [0.682, 5.408, 16.338], [6.647, 7.77, 13.026], [10.291, 7.304, 12.855], [0.925, 8.189, 13.433], [2.806, 2.078, 13.682], [2.034, 4.754, 16.166], [3.994, 3.936, 16.63], [6.173, 3.843, 15.774], [10.134, 4.81, 15.398], [9.045, 7.556, 13.716], [0.819, 1.999, 14.712], [10.084, 3.788, 13.508], [9.032, 10.443, 14.886], [3.303, 6.772, 14.439], [2.189, 0.848, 11.689], [3.778, 4.155, 13.755], [3.406, 6.094, 11.841], [9.302, 8.289, 15.852]]}, "run_times": ["melt and quench of 2 cells with the learned potential PET-MAD, 64 runs (166 atoms): 2,109 to 5,119 s each on 4 vCPUs (AMD EPYC, Intel Xeon).", "r²SCAN relaxation, 128 runs (166 atoms): 110 to 1,414 s each on 16 vCPUs (AMD EPYC, Intel Xeon).", "HSE06 single point, 4 runs (166 atoms): 738 to 1,141 s each on 16 vCPUs (Intel Xeon)."]}